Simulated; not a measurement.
{"film": "amorphous In–Ge oxide (In:Ge = 5:1)", "defect": "one H in an oxygen vacancy", "series": "Single H atoms in oxygen vacancies in amorphous In–Ge oxide (In:Ge = 5:1), from site to site", "method": "Plane-wave PAW DFT in our DFT code, at the one k-point (¼, ¼, ¼) and at the film's own fixed lattice. r²SCAN found the structures, with the middle of a smooth cutoff at 330 eV in the searches and then at 540 eV. HSE06, DD-PBE0 and HISS are single points at those structures, at 510 eV. DD-PBE0 has 1/ε∞ = 0.26 of exact exchange, by the film's calculated ε∞, and HISS is a double range-separated hybrid. An even number of electrons was relaxed without spin, and then tested for a lower magnetic state in r²SCAN, but in the hybrids only at saddles with a narrow gap. \"HSE06, relaxed\" is no single point, but has each structure converged again in HSE06. At each charge DFT relaxed starting structures about the site, and for a full shell that stayed there a learned potential proposed more. The lowest form at the site was taken, which needn't be the lowest in the cell. Where hops were searched, it then settled, step by step, into any lower minimum that it reaches with its electrons kept, either over less than 0.2 eV or, if that minimum is no hop away, by a way no higher than its lowest hop. Values are for the settled form unless they say otherwise. Only forms with the H on metal were searched, and a hydroxyl beside trapped electrons may lie lower, as one did by 1.1 eV in r²SCAN in a cell of amorphous SnO₂. Further electrons count as the defect's if a metal within 4.2 Å of the H has a good share of them, so their trap may be a new bond beside it. Some starts at −1 moved metals, an O or the H by 1 to 3 Å to make room for one, and how fast such a form arises is unknown. The learned potential followed up only the first round of those starts, and only where that gave a new or lower form. A formation energy has the Fermi level at the conduction edge, counts O from ½O₂ and H from ½H₂ at rest, and has Kumagai and Oba's correction for a charge's images. A level (q/q′) is the Fermi level at which those charges tie. Levels are counted from the same method's conduction edge in the perfect cell, with its atoms at rest, so a negative one is in the gap and a positive one in the band. That edge is at Γ, from a 2×2×2 mesh. Electrons that spread over more than a quarter of the atoms are the band's, and give no value. Atoms' shares and charges, lengths and harmonic wavenumbers are r²SCAN's. A free energy adds the ideal gas and three modes for each atom that comes or goes, and no other change in the film's vibrations or edges. To see whether the glass itself had relaxed, each full shell's form was undone, with any missing O put back in the best of up to 25 holes. A form one hop away wasn't, and may include such a gain. It's the end of one of the lowest few hops, and others may end lower. A metal counts as bonded to O and to H within 2.65 and 2.45 Å for In and 2.35 and 2.1 Å for Ge. A bond to O is broken or made if it passes that by 0.15 Å on both sides. Coordinates are in Å from the O, the vacant site, the H or the middle of two H.", "film's_making": "The film is modelled by 6 cubic and periodic cells of 155 atoms, with no surface and no hydrogen of their own. They're fully oxidised (In at +3, Ge at +4), so no cation dopes them, and they have no carriers. A learned potential cooled each from a melt, at 30 K/ps from 1,900 to 700 K, at no pressure. Its cations began mixed at random, and cells so small can't show whether they would separate. 1 more of this film's cells was dropped for beginning to crystallise. r²SCAN relaxed the cells to zero pressure, though a cube keeps a shear stress, mostly of 1 to 2 GPa, and aged them: it put a vacancy (neutral, and +2) or a proton at each O, or a hydride beside each metal atom, relaxed, undid that and relaxed again, and kept forms that were over 0.04 eV lower with no O–O or metal–metal bond. A wider search can still find lower ones. A sputtered or ALD film isn't made so, and its structure may differ.", "known_errors": "A random sample of defects was repeated, across some tens of amorphous oxides of In or Sn with various other cations. At the same structures, 34 r²SCAN levels differed in VASP by 0.03 eV, and 70 formation energies by 0.05 (root mean squares; 2 and 4% of the gap). From each method's conduction edge, 136 levels lay on average 0.53 eV higher in r²SCAN than in the RPA with G₀W₀'s edge, and 0.38 higher in HSE06 (20 and 14% of G₀W₀'s gap). DD-PBE0's and HISS's differed from the RPA's by 2 and 4% of it (root mean squares), though their gaps are 19 and 23% wider. None of those was a one-electron level, or that of a hydroxyl's own search. The following tests are of the same methods in amorphous In–Ga–Zn oxides, and not in this film. At 34 sites r²SCAN's search was repeated with twice the effort and another seed. Of their 60 forms, 49 kept their energy within 0.05 eV. Seven came out lower, by up to 0.4 eV (about 30% of r²SCAN's gap), and four higher, by up to 0.75. Forms in five compositions were relaxed again in cells eight times as large, in r²SCAN at the lower cutoff and with no new search. Some bare vacancies then gave their electrons to the band, and fell by 0.4 to 1.5 eV (30% of r²SCAN's gap or more), so the small cell can hold forms that a film wouldn't. They were all three neutral ones whose filled level lay within 0.3 eV of the conduction edge, three of 13 from there to 0.7, and seven of nine at +1 within 0.6, but none of 13 deeper forms. With electrons kept at the defect, 39 levels moved by 0.05 eV (root mean square; 4% of that gap), and 81 formation energies by 0.06, but 20 others, in which more than five atoms move over 0.5 Å, by 0.18 (15%). Those tests were made before starts that rearrange the film were added at −1. With about twice the starts, that form's energy then stayed within 0.05 eV at 11 of 16 sites, fell at two, by up to 0.7 eV (about half of r²SCAN's gap), and rose at three, by up to 0.5. In cells eight times as large, 20 forms with two electrons trapped beside one H were relaxed again too. Five of the nine whose filled level lay over r²SCAN's conduction edge or within 0.3 eV of it gave them to the band, but none of 11 deeper ones. With their electrons kept, their levels moved by 0.05 eV (root mean square; 3% of r²SCAN's gap).", "lab_check": "Nothing that this method gives for defects in this film has been checked against measurements. Against six measured amorphous oxides with Sn or Mg, HSE06's gaps were on average 31% too narrow, and HISS's and DD-PBE0's 12 and 15% off (root mean squares). What follows is of the same method in oxides of In, Ga and Zn alone. We found no measured thermodynamic level or formation energy of this defect in an amorphous film, so those and their trends with composition are unchecked. In crystalline ZnO, r²SCAN makes H on an O site a shallow donor, as is observed. Five of hydrogen's harmonic wavenumbers in crystalline ZnO and In₂O₃ were 5.3% from measured ones in r²SCAN (root mean square, with the stretches' anharmonicity taken out), which just misses our bar of 5%. This defect's two were 8% low and 5% high. HSE06's gap of amorphous InGaZnO₄ is 21% under measured ones, and DD-PBE0's and HISS's are 8 to 9% over.", "cell": {"atoms": "In50 Ge10 O95", "side_Å": 12.67, "film's_density_g/cm³": 6.45}, "site": "cell 4, site 139 (In2Ge), an O that was chosen at random, apart from its cell's others", "that_O_in_the_perfect_film": {"its_metals_(and_how_many_O_each_has)": "Ge at 1.77 Å (4 O), In at 2.04 Å (4 O), In at 2.28 Å (6 O)", "Bader_charge_e": -1.27, "electron's_potential_energy_over_the_mean_at_O_eV": -0.46, "atoms_within_3.5_Å_xyz": "O 0.00 0.00 0.00; Ge 1.72 0.34 -0.25; In -0.78 -0.43 1.84; In -1.67 0.20 -1.53; O 1.76 2.09 -0.56; O -2.73 0.94 0.27; O 2.69 -0.43 1.01; O 0.99 -2.75 -0.12; O 2.38 -0.17 -1.78; O -2.30 -1.76 -0.67; O -1.21 2.23 -1.56; O -0.57 -1.05 -2.82; O -0.43 2.47 1.80; O 0.81 -0.60 3.15"}, "cell's_gap_eV": {"r²SCAN": 1.29, "HSE06": 2.28, "DD-PBE0": 3.07, "HISS": 3.24, "HSE06, relaxed": 2.34}, "calculated_static_permittivity_in_the_correction": 15.0, "charges": [{"charge": "+1", "starting_structures": "28", "hydrogen_is": "H on metal", "hydrogen": [{"nearest_O_Å": 2.372, "its_metals": "Ge at 1.53 Å (3 O), In at 2.43 Å (5 O)", "Bader_charge_e": -0.36}], "from_the_chosen_site_Å": 0.37, "film's_change": {"furthest_move": "O by 1.09 Å", "move_over_0.5_Å": "5 O, 1 Ge and 1 In", "bonds_broken": "5 In–O and 1 Ge–O", "bonds_made": "6 In–O"}, "atoms_within_3.5_Å_xyz": "H 0.00 0.00 0.00; Ge 1.46 0.30 -0.32; O -2.05 -1.18 -0.13; In -1.40 -0.62 1.89; O 1.54 2.04 -0.58; O 2.48 -0.45 0.93; O 2.01 -0.15 -1.91; O 0.73 -2.69 -0.22; O -1.26 2.08 -1.52; In -2.31 0.36 -1.83; O 0.42 -0.69 2.86; O -0.81 2.49 1.66; O -1.09 -1.01 -2.86; O -3.21 1.23 0.00", "H's_wavenumbers_cm⁻¹": [2103, 763, 632], "formation_energy_eV": {"r²SCAN": 2.55, "HSE06": 2.58, "DD-PBE0": 2.93, "HISS": 3.16, "HSE06, relaxed": 2.65}, "of_which_the_images'_correction_in_r²SCAN_eV": 0.11, "a_lower_form_one_hop_away": {"hop": "from H on metal to a hydroxyl", "barrier_in_r²SCAN_eV": 0.69, "formation_energy_eV": {"r²SCAN": 2.08, "HSE06": 2.11, "DD-PBE0": 2.46, "HISS": 2.83, "HSE06, relaxed": 2.18}}, "to_add_for_a_free_energy_eV": {"note": "Those two gases can't be in equilibrium together. In H₂, water sets a far lower potential for O, which wasn't calculated."}}, {"charge": "0", "starting_structures": "11, of which 7 gave electrons to the conduction band", "hydrogen_is": "H on metal", "hydrogen": [{"nearest_O_Å": 2.644, "its_metals": "Ge at 1.56 Å (3 O), In at 2.22 Å (3 O)", "Bader_charge_e": -0.37}], "trapped_electrons": {"of_the_highest_filled_level": "In with 3 O has 25% (and gains 0.40 e)"}, "from_the_chosen_site_Å": 0.39, "film's_change": {"furthest_move": "In by 0.29 Å"}, "trapped_electrons'_Kohn–Sham_level_eV": {"r²SCAN": 0.38, "HSE06": 0.05, "DD-PBE0": -0.63, "HISS": -0.38, "HSE06, relaxed": -0.22}, "formation_energy_eV": {"r²SCAN": 3.78, "HSE06": 3.68, "DD-PBE0": 3.72, "HISS": 4.04, "HSE06, relaxed": 3.66}}, {"charge": "−1", "starting_structures": "109, of which 63 gave electrons to the conduction band, 1 went to another place or bonding and 3 trapped their charge elsewhere in the film", "hydrogen_is": "H on metal", "hydrogen": [{"nearest_O_Å": 2.453, "its_metals": "In at 1.77 Å (4 O), In at 2.06 Å (5 O)", "Bader_charge_e": -0.45}], "trapped_electrons": {"of_the_highest_filled_level": "In with 3 O has 14% (and gains 0.47 e), Ge with 3 O has 13% (and gains 0.75 e)", "closest_of_those_metals": "In–Ge at 2.75 Å, against 3.35 in the perfect film"}, "from_the_chosen_site_Å": 1.83, "film's_change": {"furthest_move": "O by 2.08 Å", "move_over_0.5_Å": "3 O", "bonds_broken": "2 In–O", "bonds_made": "2 In–O and 1 Ge–O"}, "atoms_within_3.5_Å_xyz": "H 0.00 0.00 0.00; In -1.67 0.59 0.14; In 1.17 -0.18 -1.68; O 2.45 0.07 0.09; Ge 1.75 0.52 1.65; O -0.63 -1.32 -2.12; O -2.00 -1.44 1.08; O 0.62 1.82 -2.05; O -1.11 2.62 0.24; O 1.77 2.29 1.26; O 1.20 -2.36 1.72; In -1.88 -2.49 -0.98; O -2.99 0.26 -1.45; O 2.25 -2.06 -1.51; In -0.28 -0.11 3.41; In 0.61 3.34 -0.61; O -2.55 1.22 2.02", "H's_wavenumbers_cm⁻¹": [1679, 828, 651], "trapped_electrons'_Kohn–Sham_level_eV": {"r²SCAN": -0.77, "HSE06": -1.44, "DD-PBE0": -2.19, "HISS": -2.13, "HSE06, relaxed": -1.49}, "formation_energy_eV": {"r²SCAN": 4.47, "HSE06": 4.04, "DD-PBE0": 3.72, "HISS": 3.97, "HSE06, relaxed": 4.01}, "of_which_the_images'_correction_in_r²SCAN_eV": 0.08, "to_add_for_a_free_energy_eV": {"for its H, against 0.05 bar of H₂": {"100 °C": 0.31}, "note": "Those two gases can't be in equilibrium together. In H₂, water sets a far lower potential for O, which wasn't calculated."}}], "level_(+1/−1)_from_the_conduction_edge_eV": {"r²SCAN": 0.96, "HSE06": 0.73, "DD-PBE0": 0.4, "HISS": 0.4, "HSE06, relaxed": 0.68}, "that_level_with_the_lower_forms_one_hop_away_eV": {"r²SCAN": 1.19, "HSE06": 0.97, "DD-PBE0": 0.63, "HISS": 0.57, "HSE06, relaxed": 0.91}, "stable_charge_at_the_conduction_edge,_before_any_hop": {"r²SCAN": "+1", "HSE06": "+1", "DD-PBE0": "+1", "HISS": "+1", "HSE06, relaxed": "+1"}, "those_methods_agree_on_it": true, "formation_energy_of_this_site's_vacancy_with_no_H,_before_any_settling_elsewhere,_by_charge_eV": {"+2": {"r²SCAN": 1.75, "HSE06": 1.78, "DD-PBE0": 2.47, "HISS": 2.73, "HSE06, relaxed": 1.88}, "0": {"r²SCAN": 3.37, "HSE06": 3.22, "DD-PBE0": 3.25, "HISS": 3.64, "HSE06, relaxed": 3.22}}, "energy_of_filling_it_from_H₂,_for_each_H,_with_electrons_at_the_conduction_edge_eV": {"from charge 0 to +1": {"r²SCAN": -0.82, "HSE06": -0.63, "DD-PBE0": -0.32, "HISS": -0.48, "HSE06, relaxed": -0.57}, "from charge +2 to +1": {"r²SCAN": 0.8, "HSE06": 0.8, "DD-PBE0": 0.46, "HISS": 0.43, "HSE06, relaxed": 0.77}}, "notes": ["At charge 0, in r²SCAN, HSE06, HISS and relaxed HSE06, the highest filled level lies over the conduction edge or within 0.6 eV of it, so in a larger cell the band may take its electrons."], "note_on_the_runs": "A run of rough relaxations has up to four, with the time of all and the steps of the longest.", "run_times": ["rough r²SCAN relaxations of a search, in our DFT code, 62 runs (155 atoms): 49 to 3,564 s each on 4 vCPUs (AMD EPYC, AMD EPYC 9755, Intel Xeon).", "relaxations with a learned potential, and not DFT, 2 runs (155 atoms): 6 to 7 s each on one shared H100.", "r²SCAN relaxation and single point, in our DFT code, 8 runs (155 atoms): 144 to 393 s each on 8 vCPUs (AMD EPYC, AMD EPYC 9755, Intel Xeon).", "single points in HSE06, DD-PBE0, HISS, with the search for lower states, in our DFT code, 6 runs (155 atoms): 36 to 94 s each on one H100.", "HSE06 relaxation and single point, in our DFT code, 6 runs (155 atoms): 20 to 41 s each on one H100.", "r²SCAN force constants by finite differences, in our DFT code, 3 runs (155 atoms): 149 to 503 s each on 8 vCPUs (AMD EPYC, Intel Xeon).", "the molecule O₂ in each method, in our DFT code (2 atoms): 46 s on one H200.", "the molecule H₂ in each method, in our DFT code (2 atoms): 46 s on one H200.", "single points in r²SCAN, HSE06, DD-PBE0, HISS, with the search for lower states, in our DFT code (155 atoms): 99 s on one H100.", "single points in HSE06, with the search for lower states, in our DFT code (155 atoms): 52 s on one H100."]}